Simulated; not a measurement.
{"formula": "Ca3Ag9Ga2", "space_group": "Immm", "property": "plasma frequency and Fermi velocity", "method": {"name": "r²SCAN", "program": "The DFT code and BoltzTraP2 26.3.1", "known_error": "In our tests on 28 metals, its plasma frequencies missed the measured ones by 13% in the median and were mostly too high, most of all in the magnets Fe and FeSn, at 1.7 and 2.6 times the measured."}, "notes": ["BoltzTraP2 interpolated the bands from 2236 irreducible k-points. The sums over the Fermi surface are at 300 K, without spin–orbit coupling. The plasma frequency is Drude's, unscreened. All electrons are taken to have one mean free path λ, which isn't calculated. Correlations that make electrons heavier are left out."], "structure": {"cell": {"a": 4.527, "b": 10.046, "c": 12.936}, "sites": [["Ca", "2a", 0, 0, 0], ["Ca", "4i", 0, 0, 0.3096], ["Ag", "2d", 0.5, 0, 0.5], ["Ag", "8l", 0, 0.2778, 0.1209], ["Ag", "8l", 0, 0.3634, 0.3282], ["Ga", "4h", 0, 0.2132, 0.5]], "relaxed_in": "r²SCAN", "starting_structure": "a calculated one from the Alexandria database"}, "values": {"plasma_frequency_eV": 4.5, "rms_fermi_velocity_1e5_m_per_s": 6.84, "resistivity_times_mean_free_path_1e-16_ohm_m2": 17.9, "lowest_plasma_frequency_eV": 3.69, "highest_plasma_frequency_eV": 5.66, "resistivity_times_mean_free_path_along_best_axis_1e-16_ohm_m2": 11.8, "resistivity_times_mean_free_path_along_worst_axis_1e-16_ohm_m2": 25.9}, "ground_state": {"method": "r²SCAN", "program": "dft", "energy_above_hull_meV_per_atom": 70, "magnetic_order": "none"}, "notes_on_the_results": {"notes": ["The plasma frequency is 5.66 eV along a, 3.90 along c and 3.69 along b, with a root mean square of 4.50. On their own k-mesh, these sums have 0.35 states per eV and atom at the Fermi level.", "The resistivity times λ is 11.8 × 10⁻¹⁶ Ω m² along a, 22.6 along c and 25.9 along b, with a harmonic mean of 17.9."]}, "run_times": {"this_property": ["r²SCAN single point with band energies, 13 runs (14 atoms, 160 k-points): from 17 s (bands at 54 k-points) to 76 s (bands at 320 k-points) on 16 vCPUs (Intel Xeon), summing to 9.8 min.", "BoltzTraP2, band interpolation and Boltzmann transport, 5 runs (14 atoms): from 5 s (9 bands, 54 irreducible k-points) to 30 s (9 bands, 2,236 irreducible k-points) on 4 vCPUs (AMD EPYC), summing to 54 s.", "Together these used 2.7 vCPU-hours."]}}